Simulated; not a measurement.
{"formula": "Mg8Au2Sn", "space_group": "Cm", "property": "Mössbauer parameters", "of": {"nucleus": "119Sn"}, "method": {"name": "r²SCAN", "program": "dft", "known_error": "In our tests its isomer shifts missed 27 measured ones by 0.12 mm/s on average, and its splittings were typically a quarter off, and too large for tin(II)."}, "notes": ["The parameters are for atoms at rest. Velocities are for the γ ray of 23.87 keV. The splitting has the sign of eQVzz, for the excited level's tabulated quadrupole moment Q of −132 mb (Stone, IAEA, INDC(NDS)-0833, 2021).", "The isomer shift is against CaSnO₃ or SnO₂, from the density at the nucleus by a straight line that is fitted to the measured shifts of 27 sites. How well it ranks similar crystals hasn't been tested.", "Spin–orbit coupling is left out, which can move the gradients at and beside Au and Sn. In our tests it moved some heavy elements' by next to nothing, and Bi's in Bi₂Se₃ by over half.", "The remaining notes are on the crystal's structure and ground state.", "The crystal's structure is within 0.1 Å of space group Imm2."], "structure": {"cell": {"a": 15.763, "b": 4.656, "c": 6.856, "beta": 115.48}, "sites": [["Mg", "2a", 0, 0, 0], ["Mg", "2a", 0.0425, 0, 0.5971], ["Mg", "2a", 0.2087, 0, 0.0834], ["Mg", "2a", 0.3732, 0, 0.9272], ["Mg", "2a", 0.4168, 0, 0.4111], ["Mg", "2a", 0.5921, 0, 0.2825], ["Mg", "2a", 0.7069, 0, 0.7947], ["Mg", "2a", 0.8281, 0, 0.5254], ["Au", "2a", 0.5445, 0, 0.8467], ["Au", "2a", 0.8679, 0, 0.1709], ["Sn", "2a", 0.2083, 0, 0.5037]], "relaxed_in": "r²SCAN", "starting_structure": "a calculated one from the Alexandria database"}, "values": {"sites": {"Sn": {"isomer_shift_mm_per_s": 1.94, "quadrupole_splitting_mm_per_s": -0.26, "Vzz_1e21_V_per_m2": 3.06, "asymmetry": 0.48, "Vzz_axis": "at 90° to its shortest bond (to Mg)"}}}, "ground_state": {"method": "r²SCAN", "program": "dft", "energy_above_hull_meV_per_atom": 74, "magnetic_order": "none"}, "notes_on_the_results": {"notes": ["At Sn, a coarser mesh of k-points changes the quadrupole splitting by 0.02 mm/s.", "By Löwdin's projections, Sn's valence shell holds 1.78 s and 4.50 p electrons, of which the p orbital along the axis of Vzz holds 1.47 electrons, and the two across it 1.51 each on average. These counts move charge from anions to cations, so they compare only between sites with like neighbours, and to about 0.03 electron. In our tests an imbalance of under 0.2 electron followed the gradient poorly. In a few test crystals an s electron was worth about +3.6 mm/s of shift, and a p electron −0.4.", "The remaining notes are on the crystal's structure and ground state.", "The crystal's relaxation began in space group P1 with 11 atoms in the primitive cell, and ended within 0.03 Å of the higher symmetry of space group Cm."]}, "run_times": {"this_property": ["r²SCAN single point with electric field gradients, 2 runs (11 atoms): 27 s (432 k-points) and 56 s (896 k-points) on 16 vCPUs (AMD EPYC).", "r²SCAN single point (11 atoms, 432 k-points): 40 s on 16 vCPUs (AMD EPYC).", "Together these used 33 vCPU-minutes."]}}